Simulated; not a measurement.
{"formula": "AgWSbO6", "space_group": "P-31c", "property": "phonon spectrum", "method": {"name": "harmonic phonons by finite displacements in r²SCAN", "program": "The DFT code for the forces and phonopy 4.13 for the interpolation, with our own scripts for the force constants and sums", "known_error": "In our tests of r²SCAN on insulators without moments, the highest optical frequency at Γ, without any longitudinal shift, was typically 1.3% from the measured one (91 crystals) and the entropy at 298 K 1.2% (62), with nine in ten within about 6 and 4%, but one soft polar mode was 30% too low."}, "notes": ["The force constants are from frozen waves at 4 distinct wavevectors, on a superlattice that is at least 10 Å across.", "The LO–TO splitting is from Born charges and ε∞ found by perturbation theory with r²SCAN.", "The sums over the modes are given whether or not the crystal survives to each temperature, and leave out anharmonicity and thermal expansion.", "An instability between the calculated wavevectors could be missed, as could a weak one to a uniform strain.", "The Debye temperature is that of a Debye spectrum with the same mean frequency, and can lie far from the usual one, which rests on the sound waves.", "A negative frequency is an imaginary one.", "Wavevectors q are in the reciprocal axes of the conventional cell.", "The values leave out spin–orbit coupling.", "The remaining notes are on the crystal's structure and ground state.", "r²SCAN puts Cu's and Ag's filled d levels too high, so such a compound's gap is typically 0.8 to 1.5 eV too narrow, and can close."], "caution": "Some of these results are doubtful; see the notes after them.", "values": {"has_imaginary_modes": false, "highest_frequency_cm-1": 769, "optical_frequencies_at_gamma_cm-1": [29, 29, 37, 51, 71, 71, 73, 83, 83, 87, 92, 170, 170, 191, 191, 238, 255, 260, 260, 262, 262, 276, 291, 297, 297, 302, 302, 472, 472, 475, 475, 489, 489, 501, 501, 542, 551, 557, 557, 559, 559, 582, 635, 638, 649, 649, 655, 655, 663, 767, 769], "frequencies_at_zone_boundary_cm-1": {"A": [19, 19, 19, 19, 45, 45, 62, 62, 78, 78, 78, 78, 97, 97, 180, 180, 180, 180, 245, 245, 261, 261, 261, 261, 285, 285, 300, 300, 300, 300, 473, 473, 473, 473, 495, 495, 495, 495, 552, 552, 557, 557, 557, 557, 636, 636, 652, 652, 652, 652, 661, 661, 768, 768], "M": [21, 45, 56, 58, 64, 70, 72, 73, 77, 84, 85, 106, 163, 169, 170, 180, 184, 185, 222, 234, 236, 241, 260, 268, 268, 278, 301, 308, 355, 365, 475, 476, 501, 501, 505, 514, 523, 525, 530, 537, 548, 554, 599, 610, 625, 636, 641, 650, 662, 665, 682, 684, 762, 765], "L": [38, 38, 53, 53, 67, 67, 74, 74, 82, 82, 96, 96, 166, 166, 173, 173, 185, 185, 229, 229, 238, 238, 263, 263, 273, 273, 305, 305, 361, 361, 476, 476, 499, 499, 514, 514, 518, 518, 533, 533, 556, 556, 600, 600, 634, 634, 647, 647, 663, 663, 682, 682, 763, 763]}, "dispersion_cm-1": {"(ζ, 0, 0)": {"ζ = 0": [0, 0, 0, 29, 29, 37, 51, 71, 71, 73, 83, 87, 87, 92, 170, 171, 191, 191, 238, 255, 261, 262, 262, 269, 276, 291, 297, 302, 302, 351, 472, 475, 475, 489, 489, 496, 501, 542, 545, 551, 557, 557, 559, 582, 635, 638, 649, 649, 653, 655, 663, 688, 767, 769], "ζ = 1/4*": [-12, 18, 43, 48, 59, 66, 71, 74, 76, 81, 85, 89, 107, 115, 172, 180, 185, 195, 233, 249, 250, 255, 267, 268, 274, 282, 297, 304, 349, 354, 469, 472, 493, 498, 504, 505, 521, 531, 533, 542, 549, 554, 588, 592, 631, 634, 637, 652, 656, 657, 670, 690, 766, 769], "ζ = 1/2": [21, 45, 56, 58, 64, 70, 72, 73, 77, 84, 85, 106, 163, 169, 170, 180, 184, 185, 222, 234, 236, 241, 260, 268, 268, 278, 301, 308, 355, 365, 475, 476, 501, 501, 505, 514, 523, 525, 530, 537, 548, 554, 599, 610, 625, 636, 641, 650, 662, 665, 682, 684, 762, 765]}, "(ζ, ζ, 0)": {"ζ = 0": [0, 0, 0, 29, 29, 37, 51, 71, 71, 73, 83, 87, 87, 92, 170, 171, 191, 191, 238, 255, 261, 262, 262, 269, 276, 291, 297, 302, 302, 351, 472, 475, 475, 489, 489, 496, 501, 542, 545, 551, 557, 557, 559, 582, 635, 638, 649, 649, 653, 655, 663, 688, 767, 769], "ζ = 1/3*": [40, 40, 67, 67, 74, 74, 76, 77, 96, 96, 97, 98, 166, 166, 176, 187, 187, 187, 195, 195, 245, 245, 277, 277, 277, 284, 287, 287, 359, 370, 488, 489, 499, 499, 510, 511, 511, 511, 534, 534, 543, 568, 596, 596, 633, 633, 644, 644, 666, 668, 689, 689, 762, 762], "ζ = 1/2": [21, 45, 56, 58, 64, 70, 72, 73, 77, 84, 85, 106, 163, 169, 170, 180, 184, 185, 222, 234, 236, 241, 260, 268, 268, 278, 301, 308, 355, 365, 475, 476, 501, 501, 505, 514, 523, 525, 530, 537, 548, 554, 599, 610, 625, 636, 641, 650, 662, 665, 682, 684, 762, 765]}, "(0, 0, ζ)": {"ζ = 0": [0, 0, 0, 29, 29, 51, 66, 71, 71, 73, 83, 83, 92, 99, 170, 170, 191, 191, 239, 255, 261, 261, 262, 262, 276, 291, 297, 297, 302, 302, 472, 472, 475, 475, 489, 489, 501, 501, 551, 553, 557, 557, 559, 559, 635, 638, 649, 649, 655, 655, 659, 663, 767, 769], "ζ = 1/4*": [10, 10, 24, 26, 26, 52, 65, 67, 73, 73, 82, 82, 94, 98, 173, 173, 188, 188, 241, 251, 261, 261, 262, 262, 280, 290, 298, 298, 302, 302, 472, 472, 475, 475, 491, 491, 499, 499, 551, 553, 557, 557, 558, 558, 635, 637, 650, 650, 654, 654, 660, 662, 768, 768], "ζ = 1/2": [19, 19, 19, 19, 45, 45, 62, 62, 78, 78, 78, 78, 97, 97, 180, 180, 180, 180, 245, 245, 261, 261, 261, 261, 285, 285, 300, 300, 300, 300, 473, 473, 473, 473, 495, 495, 495, 495, 552, 552, 557, 557, 557, 557, 636, 636, 652, 652, 652, 652, 661, 661, 768, 768]}}, "density_of_states": {"bin_width_cm-1": 40, "percent_of_modes": [3, 13, 7, 2, 8, 3, 10, 5, 2, 1, 0, 3, 9, 9, 3, 5, 8, 2, 0, 4]}, "mean_frequency_cm-1": 357, "mean_frequency_by_element_cm-1": {"Ag": 74, "W": 168, "Sb": 220, "O": 458}, "debye_temperature_of_the_mean_frequency_K": 685, "widest_gap_cm-1": 98, "branch_groups": [{"branches": 30, "range_cm-1": [0, 370], "kinetic_energy_percent": {"O": 45, "Ag": 20, "W": 18, "Sb": 17}}, {"branches": 22, "range_cm-1": [468, 692], "kinetic_energy_percent": {"O": 94}}, {"branches": 2, "range_cm-1": [761, 769], "kinetic_energy_percent": {"O": 99}}], "zero_point_energy_meV_per_atom": 66.4, "vibrational_free_energy_meV_per_atom": {"50 K": 66, "100 K": 63, "200 K": 50, "298 K": 30, "600 K": -68, "1000 K": -252}, "vibrational_entropy_J_per_K_mol_atoms": {"50 K": 3.6, "100 K": 8.2, "200 K": 16.3, "298 K": 23.1, "600 K": 37.9, "1000 K": 50.0}, "isochoric_heat_capacity_J_per_K_mol_atoms": {"50 K": 4.8, "100 K": 8.8, "200 K": 15.0, "298 K": 18.8, "600 K": 23.0, "1000 K": 24.2}, "isochoric_specific_heat_at_298_K_J_per_g_K": 0.332, "mean_on_site_force_constant_N_per_m": {"Ag": 40, "W": 571, "Sb": 554, "O": 232}, "rms_displacement_along_one_axis_at_298_K_Å": null, "rms_displacement_along_one_axis_at_0_K_Å": null, "rms_displacement_by_axis_at_298_K_Å": null}, "structure": {"cell": {"a": 5.274, "c": 10.08}, "sites": [["Ag", "2b", 0, 0, 0], ["W", "2c", "1/3", "2/3", 0.25], ["Sb", "2d", "2/3", "1/3", 0.25], ["O", "12i", 0.0087, 0.3894, 0.1432]], "relaxed_in": "r²SCAN", "starting_structure": "a calculated one from the Alexandria database"}, "ground_state": {"method": "r²SCAN", "program": "dft", "energy_above_hull_meV_per_atom": 109, "magnetic_order": "none"}, "notes_on_the_results": {"notes": ["No mode is imaginary at the wavevectors that were calculated. Between them the interpolation dips to 15i cm⁻¹ in a few modes, which is probably its own error. Calculated directly at q = (1/5, 0, 0), where it gave 15i, the lowest mode is 20 cm⁻¹.", "The optical frequencies at Γ are without the shift of the longitudinal modes, which takes none above the highest.", "The zone's boundary is listed only where a wave doubles the cell. The softest mode there has 39% of its kinetic energy on W, 26% on Sb, 21% on O and 14% on Ag, and moves the atoms mostly perpendicular to c.", "The displacements are unsettled and may be far off, and the sums at 50 to 200 K are less sure than the rest, since they rest on the longest waves, which the interpolation makes too soft.", "The dispersion's lines are in the reciprocal axes of the conventional cell, and run from Γ up to the wave that doubles the primitive cell. A point with * is interpolated, which is least sure for the lowest branches, and can make a real mode imaginary. At ζ = 0 the longitudinal modes have their shift for that direction. Here the interpolation may well make the lowest modes too soft."]}, "run_times": {"this_property": ["r²SCAN single point, 2 runs (18 atoms): 27 s (256 k-points) and 65 s (300 k-points) on 4 vCPUs (Intel Xeon).", "r²SCAN single point, 62 runs: from 20 s (18 atoms, 256 k-points) to 3.4 min (90 atoms, 60 k-points) on 16 vCPUs, summing to 82 min.", "r²SCAN DFPT permittivity and Born charges with their ground state (18 atoms, 108 k-points, further k-points of its own for the field's response): 33 s on 16 vCPUs (AMD EPYC).", "phonopy, phonon spectrum and thermal properties from given force constants (18 atoms): 6 s on 4 vCPUs (AMD EPYC).", "phonopy, phonon density of states from given force constants (18 atoms): 4 s on 4 vCPUs (AMD EPYC).", "phonopy, phonon dispersion from given force constants (18 atoms): 2 s on 4 vCPUs (AMD EPYC).", "Together these used 22 vCPU-hours."]}}